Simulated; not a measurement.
{"formula": "GaNb4Te8", "space_group": "R3m", "property": "magnetic ordering temperature, exchange couplings and magnons", "method": {"name": "r²SCAN+rVV10 fit to collinear orders' energies, with a classical Monte Carlo", "program": "The DFT code and UppASD 6.0.2", "known_error": "On insulators in our tests, it came within a quarter of the measured ordering temperature for 8 of 17, and was mostly too high."}, "notes": ["These values belong to the calculated collinear order, which may well not be the real one, and another order would have others.", "The couplings are from the energies of collinear orders, with the relaxed crystal held. 6 runs were made, in cells of up to 26 atoms. The k-meshes have 30 to 36 points.", "The Curie–Weiss temperature is much rougher than an ordering temperature, and can have the wrong sign where couplings compete.", "With the same couplings, quantum spins S would have mean-field and Curie–Weiss temperatures (S + 1)/S times as large as these classical ones.", "An element's sites are numbered as they come in the structure.", "The values leave out spin–orbit coupling.", "The remaining notes are on the crystal's structure and ground state.", "r²SCAN+rVV10 can choose the wrong magnetic order, or give one to a crystal that really has none."], "caution": "Some of these results are doubtful; see the notes after them.", "values": {"curie_temperature_K": null}, "structure": {"cell": {"a": 7.859, "c": 19.689}, "sites": [["Ga", "3a", 0, 0, 0], ["Nb", "3a", 0, 0, 0.3895], ["Nb", "9b", 0.2044, 0.7956, 0.1975], ["Te", "3a", 0, 0, 0.1337], ["Te", "3a", 0, 0, 0.6357], ["Te", "9b", 0.1804, 0.8196, 0.4482], ["Te", "9b", 0.1795, 0.8205, 0.9491]], "relaxed_in": "r²SCAN+rVV10", "starting_structure": "a calculated one, made by putting other elements into a structure from the Materials Project or the Crystallography Open Database and relaxing it with the learned potential PET-OMat"}, "ground_state": {"method": "r²SCAN+rVV10", "program": "dft", "energy_above_hull_meV_per_atom": 12, "magnetic_order": "ferromagnetic"}, "notes_on_the_results": {"notes": ["The fit is too poor for any of the figures below to be given as a value. Such a misfit comes from couplings of more than two spins, from orbitals that are filled differently in different orders, or from longer couplings than could be fitted.", "They are fitted to E = −Σ J e·e over pairs of unit vectors, so a positive J favours parallel spins. There are 2 couplings, out to 8.0 Å, which take in those of longer bonds. The fit misses the energies by 0.63 meV per spin, where those energies span 9.1 meV per spin. The spins are Nb1 1.0 μB, by the orders' net moments.", "The chief couplings in meV, each with the first atom's number of such neighbours: Nb1–Nb1 −0.47 (6 at 7.86 Å), +1.48 (6 at 7.98 Å).", "All of one atom's couplings add up to: Nb1 +6.06 meV.", "In the model this order is stable against every small turn, so no spiral, canting or other order lies lower.", "In a classical Monte Carlo (UppASD) it orders at 12 K, against 23 K in mean field. In two directions or three the order has next to no stiffness against a slow twist, since its couplings are weak there, or cancel. The Monte Carlo's figure then rests on what little holds the order together, and on the shape of the sample that was simulated, so it isn't given as a value. Whether and where the real crystal orders would also depend on quantum fluctuations and on the anisotropy, which is left out. The Curie–Weiss temperature is +23 K for these classical spins.", "Magnons, by UppASD's linear spin-wave theory without anisotropy: their band is 36 meV wide, and the stiffness D of ħω = Dq² is 19 meV Å², the geometric mean of three principal values that run from 4.2 to 380. That is an exchange stiffness A of 0.02 pJ/m.", "The remaining notes are on the crystal's structure and ground state.", "The crystal's relaxation began in space group F-43m with 13 atoms in the primitive cell, and didn't keep that symmetry.", "Calculated moments can open a gap as narrow as this crystal's in one that is really a metal, as r²SCAN's do in TaSe₂, though a real gap may also be wider."]}, "run_times": {"this_property": ["r²SCAN+rVV10 single point, 7 runs (26 atoms, spin-polarised): from 30 s (32 k-points) to 86 s (36 k-points) on 16 vCPUs (Intel Xeon), summing to 5.9 min.", "UppASD, classical Heisenberg Monte Carlo temperature scan with the model's ground state and spin waves (1 spin and 6 couplings per cell, supercells of some thousands of spins): 16 s on 16 vCPUs (AMD EPYC).", "Together these used 98 vCPU-minutes."]}}